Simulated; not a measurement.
{"formula": "Se2S", "space_group": "C2", "property": "spin–orbit splittings at the band edges", "method": {"name": "r²SCAN with spin–orbit coupling", "program": "dft", "known_error": "In our tests on 11 semiconductors with no atom heavier than tellurium, r²SCAN's split-off energies were typically 5% under the measured ones (in Carrier and Wei, arXiv:cond-mat/0403409), while its gaps are usually too narrow, and its spin splittings have had only one test against measurement (Sakano et al., arXiv:1205.3005)."}, "notes": ["The bands, and so the gap, were made self-consistent with spin–orbit coupling, with no atom moved.", "Coordinates of k are in the reciprocal axes of the conventional cell.", "The remaining notes are on the crystal's structure and ground state.", "The gap in r²SCAN+rVV10 is typically 20 to 30% too narrow, by our tests."], "structure": {"cell": {"a": 7.288, "b": 4.448, "c": 4.824, "beta": 90.69}, "sites": [["Se", "4c", 0.1148, 0, 0.3256], ["S", "2a", 0, 0.6933, 0]], "relaxed_in": "r²SCAN+rVV10", "starting_structure": "a calculated one from the Alexandria database"}, "values": {"r²SCAN_gap_without_the_coupling_eV": 1.47, "r²SCAN_gap_with_the_coupling_eV": 1.45, "valence_top_at": "near k = (1.01, 0.08, −0.49)", "conduction_bottom_at": "near k = (0, 0.67, 0.5)", "valence_spin_splitting_meV": 16, "valence_spin_splitting_coefficient_α_eV_Å": 0.35, "conduction_spin_splitting_meV": 4}, "ground_state": {"method": "r²SCAN+rVV10", "program": "dft", "energy_above_hull_meV_per_atom": 35, "magnetic_order": "none"}, "notes_on_the_results": {"notes": ["Without the coupling, neither edge is a threefold level that lies clear of the other bands, so no split-off energy is given.", "Spins at the valence edge: the band's two branches lie 16 meV apart. The edge lies 0.118 Å⁻¹ from the zone-boundary point k = (1, 0, −0.5), where time reversal makes them meet, and 5.3 meV higher than the band there. Near that point they part by 2αk, with a linear coefficient α of 0.35 eV Å roughly along [1 0 −3], 0.07 along [0 1 0], and next to nothing at right angles to both. The spins keep mostly to one axis, along [1 0 3]. Their component along it makes up 96% of their squared length, with each direction of k weighted by its splitting squared. By the same measure, Rashba's pattern makes up 26%.", "Spins at the conduction edge: the band's two branches lie 4.2 meV apart. The edge is a valley away from the k-points at which time reversal makes them meet, so it has no linear coefficient. Of such points the band comes nearest to the edge at the zone-boundary point k = (0, 0, 0.5), 49 meV higher, near which its branches part by 2αk, with α of 0.19 eV Å along [0 0 1], 0.11 along [1 0 0], and 0.07 at right angles to both."]}, "run_times": {"this_property": ["r²SCAN single point, 2 runs (3 atoms): 6 s (128 k-points) and 9 s (486 k-points) on 4 vCPUs (Intel Xeon).", "r²SCAN single point with band energies, 3 runs (3 atoms, 128 k-points): from 6 s (bands at 27 k-points) to 11 s (bands at 215 k-points) on 4 vCPUs (Intel Xeon), summing to 24 s.", "r²SCAN+SOC single point with band energies (3 atoms, 128 k-points, with a search for the band edges over many further k-points): 27 s on 4 vCPUs (Intel Xeon).", "Together these used 4.4 vCPU-minutes."]}}